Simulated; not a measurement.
{"formula": "KCuCdF6", "space_group": "Imma", "property": "electric field gradients and quadrupole couplings", "method": {"name": "r²SCAN", "program": "dft", "known_error": "In our tests on 74 crystals, none a known magnet or with a U, 83 quadrupole couplings lay typically 10% from the measured ones, but small ones can be far off, and in four salts with nearly degenerate d orbitals Fe's Mössbauer splittings were mostly 1.6 to 3 times too large."}, "notes": ["The gradients are for atoms at rest. Vzz is the tensor's principal value of largest size. A coupling is the size of eQVzz/h, for the isotope's tabulated quadrupole moment Q (Stone, IAEA, INDC(NDS)-0833, 2021). A site's number counts its element's sites in the structure's order.", "The gradients are those of the magnetic state, whose order, uneven filling of the orbitals or slight distortion can give a site a gradient or an asymmetry that the structure's symmetry forbids. Where it makes a site's atoms differ, the largest is given. An NQR line leaves out the hyperfine field of that order, which would split it.", "The remaining notes are on the crystal's structure and ground state.", "r²SCAN can choose the wrong magnetic order, or give one to a crystal that really has none."], "caution": "Some of these results are doubtful; see the notes after them.", "values": {"sites": {"K": {"Vzz_1e21_V_per_m2": -1.04, "asymmetry": 0.63, "isotope": "39K", "quadrupole_coupling_size_MHz": 1.52, "highest_NQR_line_MHz": 0.808}, "Cu": {"Vzz_1e21_V_per_m2": 6.82, "asymmetry": 0.03, "Vzz_axis": "towards a neighbouring F", "isotope": "63Cu", "quadrupole_coupling_size_MHz": 36.3, "highest_NQR_line_MHz": 18.1}, "Cd": {"Vzz_1e21_V_per_m2": -11.2, "asymmetry": 0.98}, "F1": {"Vzz_1e21_V_per_m2": 15.5, "asymmetry": 0.3}, "F2": {"Vzz_1e21_V_per_m2": -6.52, "asymmetry": 0.99}, "F3": {"Vzz_1e21_V_per_m2": 12.3, "asymmetry": 0.4}}}, "structure": {"cell": {"a": 7.309, "b": 7.171, "c": 9.865}, "sites": [["K", "4e", 0, 0.25, 0.6559], ["Cu", "4a", 0, 0, 0], ["Cd", "4c", 0.25, 0.25, 0.25], ["F", "4e", 0, 0.25, 0.0555], ["F", "4e", 0, 0.25, 0.3656], ["F", "16j", 0.1804, 0.0307, 0.8672]], "relaxed_in": "r²SCAN", "starting_structure": "a calculated one from the Alexandria database"}, "ground_state": {"method": "r²SCAN", "program": "dft", "energy_above_hull_meV_per_atom": 14, "magnetic_order": "antiferromagnetic"}, "notes_on_the_results": {"notes": ["Among the atoms of Cu, Vzz lies along 2 different directions.", "By Löwdin's projections, Cu's d orbitals hold 8.78 electrons, and dxy + dx²−y² − (dxz + dyz)/2 − dz² is +0.07, with z along the axis of Vzz. These counts move charge from anions to cations, so they compare only between sites with like neighbours, and to about 0.03 electron. A positive imbalance makes Vzz more positive, but uneven p orbitals, which aren't counted, often outweigh it.", "Where the asymmetry is near 1, Vzz's sign and axis say little.", "The remaining notes are on the crystal's structure and ground state.", "Without a U, the gap in r²SCAN of a compound with moments on an open d shell can be several times too narrow."]}, "run_times": {"this_property": ["r²SCAN single point with electric field gradients (18 atoms, 144 k-points, spin-polarised): 34 s on 16 vCPUs (Intel Xeon).", "r²SCAN single point (18 atoms, 144 k-points, spin-polarised): 57 s on 16 vCPUs (Intel Xeon).", "Together these used 24 vCPU-minutes."]}}